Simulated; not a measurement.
{"formula": "MgZn2O3", "space_group": "Imm2", "property": "point defect", "of": {"defect": "Li on Zn's site"}, "method": {"name": "r²SCAN supercell at one k-point, searched from several starting structures in PBEsol, corrected for its size, and set against HSE06's band edges", "program": "VASP 6.6.1, with our DFT code for the band edges and the permittivity, and pydefect 0.10.1 for the correction", "known_error": "Twenty-four acceptors' levels were 0.26 eV from measured ones on average, and mostly too deep, and localised holes were up to 0.8 eV too deep; formation energies were 0.5 eV off for Schottky and Frenkel pairs, nearly all in halides, and a like calculation of neutral oxygen vacancies was 0.8 eV off."}, "notes": ["Charges from +1 to −1 were calculated, in a supercell of 54 atoms whose images lie 9.6 Å apart. There, at one mean-value k-point, away from Γ, VASP relaxed ten defect structures with PBEsol, and then, with r²SCAN, the best at each charge that the defect held. A relaxation stops, often at its first step in the second functional, once it is predicted to gain under 4 meV more in the first or 8 meV in the second, and that gain is counted. One that runs out of steps may have up to 50 meV left. The size correction (after Kumagai and Oba) uses a static permittivity of 7.5 to 7.8 by axis.", "The remaining notes are on the crystal's structure and ground state.", "The gap of an oxide of Zn, Cd, In or tetravalent Sn in r²SCAN is often half the real one."], "caution": "Some of these results are doubtful; see the notes after them.", "values": {"host_band_gap_eV": 3.21, "stable_charges": [0, -1], "further_charges_may_be_stable": true, "transition_levels": [{"charges": "0/-1", "above_valence_band_eV": 0.93, "below_conduction_band_eV": 2.27, "kind": "hole localised at the defect"}], "formation_energy_with_fermi_level_at_valence_band_top_eV": {"+1": 2.4, "0": 1.57, "-1": 2.5}, "formation_energy_with_fermi_level_in_mid_gap_eV": 0.9, "growth_for_these_energies": {"favours_the_defect": "most", "chemical_potentials_from_elements_at_0_K_eV": {"Li": -2.47, "Zn": -2.17}, "in_equilibrium_with": ["the phases into which the crystal would decompose, in its place", "O₂ gas at 1000 K and 1 bar", "solid ZnO from the Materials Project", "solid Li₁₀Zn₄O₉ from the Materials Project"]}, "unpaired_electrons": {"0": 1, "-1": 0}, "capture_of_a_carrier": {"charge_before": 0, "captures": "electron", "zero_phonon_line_eV": 2.27, "relaxation_energy_eV": 0.81, "mean_phonon_energy_meV": 52, "huang_rhys_factor": 15.6, "classical_barrier_to_nonradiative_capture_eV": 0.67, "emission_peak_if_radiative_eV": 1.47, "emission_width_at_300_K_eV": 0.55}}, "structure": {"cell": {"a": 3.231, "b": 9.662, "c": 4.536}, "sites": [["Mg", "2a", 0, 0, 0], ["Zn", "4d", 0, 0.3333, 0.9961], ["O", "2b", 0, 0.5, 0.7443], ["O", "4d", 0, 0.1656, 0.7481]], "relaxed_in": "r²SCAN", "starting_structure": "a calculated one from the Alexandria database"}, "ground_state": {"method": "r²SCAN", "program": "our DFT code", "energy_above_hull_meV_per_atom": 47, "magnetic_order": "none"}, "notes_on_the_results": {"notes": ["Aligned by the mean electrostatic potential, HSE06's valence-band top lies 0.91 eV below r²SCAN's, and its conduction-band bottom 0.31 eV above r²SCAN's, whose gap is 1.98 eV with the supercell's settings. Unless it is said below, a deep level stays put while those edges move, so its depth changes by that edge's shift.", "At the level (0/−1) the hole is localised on a single O (one with 1 Li, 2 Mg and 1 Zn neighbours). Its energy is taken from the orbital that it empties, in the distorted cell with that orbital filled, since r²SCAN would spread it out, and moves with the valence-band top from r²SCAN to HSE06. It isn't known whether the defect can turn positive, since no starting structure put a second hole into the first one's distortion.", "At a charge of −1, it has 4 O at 1.98 Å, where Zn had 4 O at 1.98 Å. At a charge of 0 the defect has the localised hole. 63% of its orbital is on one O, with 8% on one Zn and 8% on another O nearby. The first O's 2 bonds to Mg, of 1.93 Å, lengthen by 0.06 Å, its bond to Zn, of 1.93 Å, lengthens by 0.03 Å, and its bond to Li, of 1.97 Å, lengthens by 0.46 Å. The O moves 0.25 Å relative to those neighbours.", "These energies put the crystal 47 meV per atom above its competing phases of other formulas, so it is taken as level with them, which narrows the chemical potentials' range or fixes them.", "At a charge of 0 the defect can capture an electron from the conduction-band bottom, which frees 2.27 eV. The atoms then move, by 1.7 amu^½ Å in mass-weighted distance, and give 0.81 eV to phonons, so the emission peaks at 1.47 eV. Of that relaxation, 0.30 eV is the correction for the cell's size, mostly for the ions' polarisation beyond it. The motion and its forces are only those within the cell. By the forces that set off that motion, the phonons' mean energy is 52 meV, and so the Huang–Rhys factor is 16. That makes the band 0.48 eV wide at half its height in the cold, and 0.55 eV at 300 K. The two states' parabolas cross 0.67 eV up, which is the classical barrier to capture without light. Any error in HSE06's gap passes into these energies. Stiff modes rule the phonons' mean energy, so the Huang–Rhys factor is a lower bound. In our tests in GaN, this method's emission peaks were 0.15 to 0.9 eV too low.", "O₂ is taken as no richer than at 1000 K and 1 bar, and all else is at 0 K. With the Fermi level less than 0.71 eV below the conduction-band bottom its energy is below zero, so it would form until it had pushed the Fermi level back.", "Only the nearest neighbours are listed, so longer bonds may be left out. HSE06 often makes so wide a gap too narrow, by a few tenths of an eV or, in the widest, by over 2 eV, so levels may lie further from one edge or both than is given, and one just inside the true gap may be missed. The edges' error also passes into the formation energies of charged states, and of those with a shallow or localised carrier."]}, "run_times": {"this_property": ["Our DFT code, r²SCAN single point (6 atoms, 128 k-points): 6 s on 4 vCPUs (AMD EPYC).", "Our DFT code, HSE06 single point with band energies (6 atoms, 135 k-points, bands at 1 k-point): 20 s on 16 vCPUs (AMD EPYC).", "Our DFT code, r²SCAN single point with band energies (6 atoms, 243 k-points, bands at 4 k-points): 9 s on 4 vCPUs (AMD EPYC).", "Our DFT code, r²SCAN DFPT Γ-point phonons, permittivity and Born charges with their ground state (6 atoms, 192 k-points, further k-points of its own for the field's response): 48 s on 4 vCPUs (Intel Xeon 6975P-C).", "pydefect, finite-size charge corrections, 12 runs: 2 to 4 s each on 4 vCPUs (AMD EPYC), summing to 36 s.", "Its runs, timed or not, include those on the perfect crystal, and any on an element, but not those behind its hull of competing phases."]}}